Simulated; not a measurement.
{"formula": "LaRh2Al2", "space_group": "I4/mmm", "property": "optical response and colour of a metal", "method": {"name": "r²SCAN", "program": "dft", "known_error": "In our tests on 21 metals, its reflectance near 633 nm missed the measured one by 4 percentage points in the median, but by 19 to 28 in copper, TiN and AuAl₂, and in an earlier test by 38 in VN."}, "notes": ["The spectrum is that of independent particles, without local fields or spin–orbit coupling. The free electrons' damping isn't calculated, but taken as 0.1 eV. The transitions between bands are smeared by 0.1 eV, and their lifetimes, which would smooth peaks and dips, are left out.", "A reflectance is a flat surface's at normal incidence, and the colour is that of its mirror reflection in daylight. They and ε are means over polarisations. The film is free-standing and has that mean ε, and the sunlight is AM1.5G. The sphere is far smaller than the wavelength, and a value for a range is a mean over photon energy. The dip is the lowest clear local minimum from 390 to 750 nm, and its place is only rough.", "r²SCAN misplaces the f levels of La, so the transitions from or to them are unreliable.", "The lowest plasmon is taken as the first energy at which ε₁ rises through zero with an ε₂ under 2, or under 5 if that zero is sharp. The strongest peak of energy loss can lie far higher. Over 8 eV ε₁ often grazes zero, so the plasmon can be many eV wide, and another zero could have counted. Its energy hasn't been tested against measurement."], "caution": "The crystal's structure or ground state is in some doubt; see the notes after the results.", "values": {"unscreened_plasma_energy_of_free_electrons_eV": 4.96, "least_unscreened_plasma_energy_over_polarisations_eV": 4.18, "polarisation_of_plasmon_and_onset": "across c", "lowest_plasmon_eV": 14.22, "interband_onset_eV": null, "reflectance_percent": {"450 nm": 57, "550 nm": 55, "633 nm": 52, "650 nm": 52}, "permittivity_at_633_nm": {"ε1": -1.0, "ε2": 17}, "dip_in_reflectance": {"wavelength_nm": 660, "reflectance_percent": 52}, "interband_ε2": {"0.5 eV": 72, "0.75 eV": 53, "1 eV": 36, "1.25 eV": 27, "1.5 eV": 19, "2 eV": 17, "3 eV": 14, "5 eV": 5.6}, "plasmonic_quality_−ε1/ε2_at_633_nm": 0.06, "colour_CIELAB": {"L*": 79, "a*": 0, "b*": -2, "C*": 2}, "sunlight_absorbed_by_an_opaque_piece_percent": 36, "daylight_through_a_10_nm_film_percent": 24, "width_of_hyperbolic_range_eV": 0.0, "absorption_of_a_small_sphere_in_water_um2_per_um3": {"400 to 700 nm": 16, "700 to 1350 nm": 5.6}, "mean_interband_ε2_from_800_to_2500_nm": 39}, "structure": {"cell": {"a": 4.05, "c": 11.46}, "sites": [["La", "2a", 0, 0, 0], ["Rh", "4e", 0, 0, 0.379], ["Al", "4d", 0, 0.5, 0.25]], "relaxed_in": "r²SCAN", "starting_structure": "a calculated one from the Alexandria database"}, "ground_state": {"method": "r²SCAN", "program": "dft", "energy_above_hull_meV_per_atom": 85, "magnetic_order": "none"}, "notes_on_the_results": {"notes": ["The free electrons' plasma energy is 4.96 eV (5.3 across c and 4.2 along c). The plasmon is given for light polarised across c, where the crystal conducts best. That polarisation's ε₁ first rises through zero at 7.80 eV, but with an ε₂ of 3.0 that is too damped to count as a plasmon. With such a loss a zero counts only if its width is under a fifth of its energy, and this one's width is 1.91 eV. The lowest zero that is sharp, or has little loss, is the plasmon at 14.22 eV. By axis, the lowest plasmons are: none under 8 eV (a zero at 7.80 eV is too damped) across c and 5.06 eV (a zero at 2.33 eV is too damped) along c.", "Up to 8 eV, the mean ε₂ of the transitions between bands has a local peak of 18 at 2.2 eV. For light polarised across c, the ε₂ of the transitions between bands is already over 1 at 0.3 eV, the lowest energy that is looked at, so no onset is given. A clear window, in which it stays under 1 just above the plasmon, is looked for only where the plasmon lies under 5 eV.", "The absorption of a small sphere of it in water has no strong, clear peak between 0.5 and 5 eV, but rises to 81 μm² per μm³ by 5 eV. The sphere's plasmon needs ε₁ near −3.5 and a small ε₂.", "From 6.79 eV to 7.56 eV, ε₁ is negative for one polarisation and positive for another, and that is the widest of several such stretches. But to count as hyperbolic it has to be larger in size than ε₂ in both, and no such range is 0.05 eV wide. Within that stretch it comes nearest at 7.16 eV, where ε is −1.2 + 3.6i across c and 0.91 + 4.5i along c.", "The remaining notes are on the crystal's structure and ground state.", "Another structure of this formula, one from OQMD in space group P4/nmm, lies 42 meV per atom below the crystal."]}, "run_times": {"this_property": ["r²SCAN single point with independent-particle optics (5 atoms, 800 k-points, 400-point k-mesh for the optics, 79 bands, k·p interpolation between the k-points): 53 s on 4 vCPUs (Intel Xeon)."]}}